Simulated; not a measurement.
{"formula": "Zn2P2Se6", "space_group": "R-3", "property": "lattice thermal conductivity", "of": {"temperature_K": 300}, "method": {"name": "the phonons' Boltzmann equation with three-phonon, four-phonon and isotope scattering, and wave-like tunnelling between branches, on forces from r²SCAN+rVV10", "program": "The DFT code, phono3py 4.13 and FourPhonon 1.3, with our own scripts for the force constants", "known_error": "In our test of r²SCAN+rVV10 near 300 K on 14 crystals of layers or chains, and none of molecules, it was typically a factor of 1.4 from the measured value, and mostly too high."}, "notes": ["The crystal is taken as perfectly ordered, and any mixing of its elements on one kind of site, as in a solid solution, would usually lower the conductivity, and greatly if their masses differ widely.", "The conductivity is a mean over directions, for the perfect lattice as it is at 0 K, whether or not that survives to this temperature.", "The force constants were fitted to the forces in 142 randomly displaced supercells, with Born charges found by perturbation theory with r²SCAN.", "Across weak bonds the value is the least sure: in three layered crystals, other random supercells moved it by 11 to 24%, and the ratio of the best direction to the worst by up to 37%.", "The strongest bonds set the cubic forces' share, which says little of a loosely held atom.", "The carriers' medians are weighted by the heat that each mode carries, and that of the free path needn't be the product of the other two. These medians follow whichever modes still carry the heat, so more scattering can raise them.", "Branches are counted from the lowest at each wavevector.", "The phonons' mesh has 1,089 wavevectors, and a listed mode's share of the heat is that of all its equivalent wavevectors together. The modes nearest Γ also stand for the longer waves that the mesh misses, so their shares, and those of the lowest frequencies, depend on the mesh.", "Tunnelling between branches is in the conductivity, and is left out of the shares of the heat and of the medians.", "Wavevectors q are in the reciprocal axes of the conventional cell.", "The remaining notes are on the crystal's structure and ground state.", "The gap in r²SCAN+rVV10 is typically 20 to 30% too narrow, by our tests."], "caution": "Some of these results are doubtful; see the notes after them.", "values": {"conductivity_W_per_m_K": 1.1, "conductivity_by_axis_W_per_m_K": {"a": 1.2, "b": 1.2, "c": 0.66}, "isotopically_pure_conductivity_W_per_m_K": 1.1, "conductivity_in_100_nm_grains_W_per_m_K": 0.85, "conductivity_by_axis_within_one_100_nm_grain_W_per_m_K": {"a": 1.1, "b": 1.1, "c": 0.38}, "frequency_below_which_heat_is_carried_in_100_nm_grains_cm-1": {"50%": 36, "90%": 139}, "percent_of_heat_by_the_lowest_three_branches_in_100_nm_grains": 69, "lattice_thermal_diffusivity_mm2_per_s": 0.63, "isochoric_heat_capacity_MJ_per_m3_K": 1.67, "heat_carriers": {"median_free_path_nm": 18, "median_speed_km_per_s": 2.1, "median_lifetime_ps": 8.3, "percent_of_heat_capacity_that_carries_half_the_heat": 0.58}, "frequency_below_which_heat_is_carried_cm-1": {"50%": 31, "90%": 115}, "percent_of_heat_by_frequency_cm-1": {"0 to 50": 74, "50 to 100": 15, "100 to 150": 4, "150 to 200": 1, "200 to 250": 0, "250 to 300": 0, "300 to 350": 0, "350 to 400": 0, "400 to 450": 4, "over 450": 2}, "percent_of_heat_by_branch": {"1": 25, "2": 22, "3": 28, "4": 6, "5": 3, "6": 1, "7 to 30": 14}, "modes_that_carry_the_most_heat": [{"branch": 3, "at": "q = (0, 0, 1/3)", "equivalent_wavevectors": 2, "frequency_cm-1": 14, "speed_km_per_s": 2.5, "lifetime_ps": 140, "percent_of_heat": 6.3}, {"branch": 3, "at": "q = (1/11, 0, 0)", "equivalent_wavevectors": 6, "frequency_cm-1": 26, "speed_km_per_s": 4.6, "lifetime_ps": 11, "percent_of_heat": 4.5}, {"branch": 3, "at": "q = (0, 1/11, 1/3)", "equivalent_wavevectors": 6, "frequency_cm-1": 27, "speed_km_per_s": 4.3, "lifetime_ps": 11, "percent_of_heat": 3.7}, {"branch": 3, "at": "q = (1/11, 0, 1/3)", "equivalent_wavevectors": 6, "frequency_cm-1": 27, "speed_km_per_s": 4.3, "lifetime_ps": 11, "percent_of_heat": 3.6}, {"branch": 1, "at": "q = (0, 1/11, 1/3)", "equivalent_wavevectors": 6, "frequency_cm-1": 15, "speed_km_per_s": 2.0, "lifetime_ps": 44, "percent_of_heat": 3.2}, {"branch": 1, "at": "q = (1/11, 0, 1/3)", "equivalent_wavevectors": 6, "frequency_cm-1": 15, "speed_km_per_s": 2.0, "lifetime_ps": 43, "percent_of_heat": 3.2}, {"branch": 2, "at": "q = (1/11, 0, 0)", "equivalent_wavevectors": 6, "frequency_cm-1": 15, "speed_km_per_s": 2.6, "lifetime_ps": 16, "percent_of_heat": 2.2}, {"branch": 1, "at": "q = (1/11, 0, 0)", "equivalent_wavevectors": 6, "frequency_cm-1": 8, "speed_km_per_s": 1.4, "lifetime_ps": 51, "percent_of_heat": 2.1}], "heat_capacity_weighted_anharmonic_linewidth_percent_of_frequency": 6.6, "cubic_forces_at_classical_thermal_displacements_percent_of_harmonic": 17, "four_phonon_percent_of_heat_carrying_phonons_scattering": 13, "tunnelling_percent_of_conductivity": 18}, "structure": {"cell": {"a": 6.277, "c": 20.019}, "sites": [["Zn", "6c", 0, 0, 0.1675], ["P", "6c", 0, 0, 0.4445], ["Se", "18f", 0.0035, 0.3313, 0.917]], "relaxed_in": "r²SCAN+rVV10", "starting_structure": "a calculated one from the Open Quantum Materials Database"}, "ground_state": {"method": "r²SCAN+rVV10", "program": "dft", "energy_above_hull_meV_per_atom": 0, "magnetic_order": "none"}, "notes_on_the_results": {"notes": ["The conductivity would be 15% higher without four-phonon scattering, and 1% higher in the relaxation-time approximation.", "Our own correction for the longest sound waves, which phono3py's mesh samples poorly, gives 11% of the conductivity.", "The grains' walls are taken to scatter every phonon. The conductivity in grains includes 0.19 W/(m K) of tunnelling, which was calculated again with the walls' scattering added to the modes' widths. The values by axis within one grain include tunnelling.", "Tunnelling isn't calculated again for the mean values without four-phonon scattering and with one isotope of each element, but is held at 0.19 W/(m K).", "By the fitted force constants, the lowest optical mode at Γ is 48 cm⁻¹, with 58% of its kinetic energy on Zn and 42% on Se; and the lowest mode of the waves that double the cell, at q = (0, 0, 3/2), is 23 cm⁻¹, moving the atoms mostly perpendicular to c, with 67% of its kinetic energy on Se and 24% on Zn. Under 40 cm⁻¹ the fit can be off by tens of cm⁻¹, and can hide a weak instability. A mode can be low because its atoms are heavy, so these shares needn't show which atom is held most loosely.", "At 300 K its phonons are strongly damped. Heat then also shifts their frequencies, which is left out, and can change the value by a third or more.", "A separate calculation of its harmonic spectrum, by frozen waves, found no imaginary mode at its own wavevectors.", "The remaining notes are on the crystal's structure and ground state.", "An estimate puts this formula's other structure higher. It rests on a stored DFT result in the DFT code's r²SCAN, shifted by a fit to the scale of the DFT code's r²SCAN+rVV10. Only the shift depends on a structure that a learned potential relaxed."]}, "run_times": {"this_property": ["Drawing of randomly displaced supercells: 2 s on 4 vCPUs (AMD EPYC).", "r²SCAN+rVV10 single point, 146 runs: from 7 s (30 atoms, 12 k-points) to 30 s (50 atoms, 18 k-points) on 16 vCPUs (AMD EPYC), summing to 34 min.", "r²SCAN DFPT permittivity and Born charges with their ground state (10 atoms, 81 k-points, further k-points of its own for the field's response): 41 s on 16 vCPUs (AMD EPYC).", "phono3py and FourPhonon, phonon Boltzmann transport with three-phonon scattering and randomly sampled four-phonon processes, after a fit of force constants to given forces (10 atoms, 1,089 three-phonon q-points): 3.4 min on 16 vCPUs (AMD EPYC).", "Together these used 10 vCPU-hours."]}}